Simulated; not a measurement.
{"formula": "Na2Se2O7", "space_group": "P-1", "property": "infrared spectrum", "method": {"name": "r²SCAN, from the harmonic vibrations at Γ and the Born charges", "program": "dft", "known_error": "In our tests of r²SCAN on 200 measured infrared and Raman lines of 41 crystals, half of the frequencies were within 1.6% and nine in ten within 7%, soft ones worst, but no intensity was compared with a measurement."}, "notes": ["By symmetry, the optical modes are 33Ag, seen in Raman spectra alone; and 30Au, seen in infrared spectra alone.", "Only a few kinds of bond are examined in naming a mode's motion, so it may also stretch others.", "The lines are at their harmonic, transverse frequencies. Stability away from Γ wasn't calculated. Intensities are areas, averaged over directions and for a mole of the formula as it's written. A relative one has the largest as 100, and is null where symmetry forbids the line. Only the main shares of the kinetic energy are given.", "The remaining notes are on the crystal's structure and ground state.", "The gap in r²SCAN is typically 20 to 30% too narrow, by our tests."], "caution": "The crystal's structure or ground state is in some doubt; see the notes after the results.", "structure": {"cell": {"a": 6.974, "b": 6.96, "c": 7.053, "alpha": 82.28, "beta": 65.88, "gamma": 81.57}, "sites": [["Na", "2i", 0.2305, 0.3517, 0.3974], ["Na", "2i", 0.2449, 0.9293, 0.7653], ["Se", "2i", 0.2516, 0.8615, 0.2802], ["Se", "2i", 0.3058, 0.4033, 0.8627], ["O", "2i", 0.1468, 0.4239, 0.1019], ["O", "2i", 0.1329, 0.6904, 0.4489], ["O", "2i", 0.132, 0.9701, 0.1352], ["O", "2i", 0.2452, 0.2727, 0.7267], ["O", "2i", 0.3337, 0.0085, 0.3861], ["O", "2i", 0.4056, 0.6016, 0.7363], ["O", "2i", 0.4785, 0.7477, 0.0873]], "relaxed_in": "r²SCAN", "starting_structure": "a calculated one from the Materials Project"}, "values": {"infrared_active_lines": 30, "strongest_line_cm-1": 646, "its_intensity_km_per_mol": 625, "total_intensity_km_per_mol": 3556, "highest_polar_longitudinal_frequency_cm-1": 999, "lines": [{"frequency_cm-1": 58, "symmetry": "Ag", "relative_intensity": null, "raman_active": true, "kinetic_energy": "O 47%, Se 35%, Na 19%", "motion": "turns Se₂O₇ groups"}, {"frequency_cm-1": 60, "symmetry": "Au", "relative_intensity": 0, "raman_active": false, "kinetic_energy": "O 41%, Se 32%, Na 26%", "motion": "turns Se₂O₇ groups"}, {"frequency_cm-1": 62, "symmetry": "Ag", "relative_intensity": null, "raman_active": true, "kinetic_energy": "Se 51%, O 33%, Na 15%", "motion": "shifts Se₂O₇ groups"}, {"frequency_cm-1": 74, "symmetry": "Ag", "relative_intensity": null, "raman_active": true, "kinetic_energy": "Se 57%, O 39%", "motion": "shifts Se₂O₇ groups"}, {"frequency_cm-1": 85, "symmetry": "Ag", "relative_intensity": null, "raman_active": true, "kinetic_energy": "Se 43%, O 37%, Na 19%", "motion": "turns Se₂O₇ groups"}, {"frequency_cm-1": 86, "symmetry": "Au", "relative_intensity": 3, "raman_active": false, "kinetic_energy": "O 36%, Na 33%, Se 31%", "motion": "turns Se₂O₇ groups"}, {"frequency_cm-1": 94, "symmetry": "Ag", "relative_intensity": null, "raman_active": true, "kinetic_energy": "Se 54%, O 33%", "motion": "shifts Se₂O₇ groups"}, {"frequency_cm-1": 97, "symmetry": "Ag", "relative_intensity": null, "raman_active": true, "kinetic_energy": "O 63%, Na 34%"}, {"frequency_cm-1": 100, "symmetry": "Au", "relative_intensity": 4, "raman_active": false, "kinetic_energy": "Na 45%, O 43%"}, {"frequency_cm-1": 114, "symmetry": "Au", "relative_intensity": 3, "raman_active": false, "kinetic_energy": "O 66%, Na 26%", "motion": "bends Se₂O₇ groups"}, {"frequency_cm-1": 118, "symmetry": "Ag", "relative_intensity": null, "raman_active": true, "kinetic_energy": "O 77%, Na 16%", "motion": "bends Se₂O₇ groups"}, {"frequency_cm-1": 126, "symmetry": "Au", "relative_intensity": 5, "raman_active": false, "kinetic_energy": "O 74%, Na 16%", "motion": "turns Se₂O₇ groups"}, {"frequency_cm-1": 127, "symmetry": "Ag", "relative_intensity": null, "raman_active": true, "kinetic_energy": "Na 56%, O 31%"}, {"frequency_cm-1": 133, "symmetry": "Ag", "relative_intensity": null, "raman_active": true, "kinetic_energy": "O 64%, Na 24%"}, {"frequency_cm-1": 143, "symmetry": "Au", "relative_intensity": 0, "raman_active": false, "kinetic_energy": "O 51%, Se 27%, Na 22%", "motion": "bends Se₂O₇ groups"}, {"frequency_cm-1": 148, "symmetry": "Ag", "relative_intensity": null, "raman_active": true, "kinetic_energy": "O 65%, Na 20%", "motion": "bends Se₂O₇ groups"}, {"frequency_cm-1": 163, "symmetry": "Au", "relative_intensity": 1, "raman_active": false, "kinetic_energy": "O 77%, Na 18%", "motion": "bends Se₂O₇ groups"}, {"frequency_cm-1": 167, "symmetry": "Au", "relative_intensity": 19, "raman_active": false, "kinetic_energy": "Na 67%, O 29%"}, {"frequency_cm-1": 169, "symmetry": "Ag", "relative_intensity": null, "raman_active": true, "kinetic_energy": "Na 81%"}, {"frequency_cm-1": 179, "symmetry": "Au", "relative_intensity": 8, "raman_active": false, "kinetic_energy": "Na 66%, O 19%"}, {"frequency_cm-1": 196, "symmetry": "Ag", "relative_intensity": null, "raman_active": true, "kinetic_energy": "Na 63%, O 30%"}, {"frequency_cm-1": 204, "symmetry": "Au", "relative_intensity": 16, "raman_active": false, "kinetic_energy": "Na 75%, O 22%"}, {"frequency_cm-1": 204, "symmetry": "Ag", "relative_intensity": null, "raman_active": true, "kinetic_energy": "Na 65%, O 25%"}, {"frequency_cm-1": 209, "symmetry": "Ag", "relative_intensity": null, "raman_active": true, "kinetic_energy": "Na 68%, O 23%"}, {"frequency_cm-1": 210, "symmetry": "Au", "relative_intensity": 10, "raman_active": false, "kinetic_energy": "Na 59%, O 30%"}, {"frequency_cm-1": 215, "symmetry": "Au", "relative_intensity": 1, "raman_active": false, "kinetic_energy": "Na 63%, O 27%"}, {"frequency_cm-1": 224, "symmetry": "Ag", "relative_intensity": null, "raman_active": true, "kinetic_energy": "Na 74%, O 20%"}, {"frequency_cm-1": 241, "symmetry": "Ag", "relative_intensity": null, "raman_active": true, "kinetic_energy": "O 81%", "motion": "bends Se₂O₇ groups"}, {"frequency_cm-1": 252, "symmetry": "Au", "relative_intensity": 2, "raman_active": false, "kinetic_energy": "O 70%, Na 18%", "motion": "bends Se₂O₇ groups"}, {"frequency_cm-1": 256, "symmetry": "Ag", "relative_intensity": null, "raman_active": true, "kinetic_energy": "O 77%, Se 15%", "motion": "bends Se₂O₇ groups"}, {"frequency_cm-1": 257, "symmetry": "Au", "relative_intensity": 3, "raman_active": false, "kinetic_energy": "O 83%", "motion": "bends Se₂O₇ groups"}, {"frequency_cm-1": 268, "symmetry": "Au", "relative_intensity": 4, "raman_active": false, "kinetic_energy": "O 81%", "motion": "bends Se₂O₇ groups"}, {"frequency_cm-1": 279, "symmetry": "Ag", "relative_intensity": null, "raman_active": true, "kinetic_energy": "O 83%", "motion": "bends Se₂O₇ groups"}, {"frequency_cm-1": 326, "symmetry": "Ag", "relative_intensity": null, "raman_active": true, "kinetic_energy": "O 95%", "motion": "bends Se₂O₇ groups"}, {"frequency_cm-1": 329, "symmetry": "Au", "relative_intensity": 30, "raman_active": false, "kinetic_energy": "O 89%", "motion": "bends Se₂O₇ groups"}, {"frequency_cm-1": 345, "symmetry": "Au", "relative_intensity": 71, "raman_active": false, "kinetic_energy": "O 77%, Se 20%", "motion": "bends Se₂O₇ groups"}, {"frequency_cm-1": 354, "symmetry": "Ag", "relative_intensity": null, "raman_active": true, "kinetic_energy": "O 79%, Se 20%", "motion": "bends Se₂O₇ groups"}, {"frequency_cm-1": 362, "symmetry": "Au", "relative_intensity": 13, "raman_active": false, "kinetic_energy": "O 83%", "motion": "bends Se₂O₇ groups"}, {"frequency_cm-1": 372, "symmetry": "Ag", "relative_intensity": null, "raman_active": true, "kinetic_energy": "O 91%", "motion": "bends Se₂O₇ groups"}, {"frequency_cm-1": 373, "symmetry": "Au", "relative_intensity": 7, "raman_active": false, "kinetic_energy": "O 81%, Se 16%", "motion": "bends Se₂O₇ groups"}, {"frequency_cm-1": 382, "symmetry": "Ag", "relative_intensity": null, "raman_active": true, "kinetic_energy": "O 85%", "motion": "bends Se₂O₇ groups"}, {"frequency_cm-1": 383, "symmetry": "Au", "relative_intensity": 3, "raman_active": false, "kinetic_energy": "O 83%, Se 16%", "motion": "bends Se₂O₇ groups"}, {"frequency_cm-1": 386, "symmetry": "Ag", "relative_intensity": null, "raman_active": true, "kinetic_energy": "O 74%, Se 25%", "motion": "bends Se₂O₇ groups"}, {"frequency_cm-1": 390, "symmetry": "Au", "relative_intensity": 22, "raman_active": false, "kinetic_energy": "O 84%, Se 15%", "motion": "bends Se₂O₇ groups"}, {"frequency_cm-1": 408, "symmetry": "Ag", "relative_intensity": null, "raman_active": true, "kinetic_energy": "O 85%", "motion": "bends Se₂O₇ groups"}, {"frequency_cm-1": 421, "symmetry": "Au", "relative_intensity": 0, "raman_active": false, "kinetic_energy": "O 69%, Se 30%", "motion": "bends Se₂O₇ groups"}, {"frequency_cm-1": 432, "symmetry": "Ag", "relative_intensity": null, "raman_active": true, "kinetic_energy": "O 71%, Se 28%", "motion": "bends Se₂O₇ groups"}, {"frequency_cm-1": 535, "symmetry": "Au", "relative_intensity": 19, "raman_active": false, "kinetic_energy": "O 83%, Se 17%", "motion": "stretches Se–O"}, {"frequency_cm-1": 546, "symmetry": "Ag", "relative_intensity": null, "raman_active": true, "kinetic_energy": "O 81%, Se 18%", "motion": "stretches Se–O"}, {"frequency_cm-1": 646, "symmetry": "Au", "relative_intensity": 100, "raman_active": false, "kinetic_energy": "O 93%", "motion": "stretches Se–O antisymmetrically"}, {"frequency_cm-1": 647, "symmetry": "Ag", "relative_intensity": null, "raman_active": true, "kinetic_energy": "O 91%", "motion": "stretches Se–O antisymmetrically"}, {"frequency_cm-1": 875, "symmetry": "Au", "relative_intensity": 16, "raman_active": false, "kinetic_energy": "O 96%", "motion": "stretches Se–O symmetrically"}, {"frequency_cm-1": 875, "symmetry": "Ag", "relative_intensity": null, "raman_active": true, "kinetic_energy": "O 97%", "motion": "stretches Se–O symmetrically"}, {"frequency_cm-1": 899, "symmetry": "Ag", "relative_intensity": null, "raman_active": true, "kinetic_energy": "O 95%", "motion": "stretches Se–O symmetrically"}, {"frequency_cm-1": 900, "symmetry": "Au", "relative_intensity": 8, "raman_active": false, "kinetic_energy": "O 96%", "motion": "stretches Se–O symmetrically"}, {"frequency_cm-1": 924, "symmetry": "Au", "relative_intensity": 66, "raman_active": false, "kinetic_energy": "O 79%, Se 21%", "motion": "stretches Se–O antisymmetrically"}, {"frequency_cm-1": 927, "symmetry": "Ag", "relative_intensity": null, "raman_active": true, "kinetic_energy": "O 80%, Se 20%", "motion": "stretches Se–O antisymmetrically"}, {"frequency_cm-1": 945, "symmetry": "Ag", "relative_intensity": null, "raman_active": true, "kinetic_energy": "O 79%, Se 21%", "motion": "stretches Se–O antisymmetrically"}, {"frequency_cm-1": 946, "symmetry": "Au", "relative_intensity": 79, "raman_active": false, "kinetic_energy": "O 77%, Se 23%", "motion": "stretches Se–O antisymmetrically"}, {"frequency_cm-1": 954, "symmetry": "Au", "relative_intensity": 18, "raman_active": false, "kinetic_energy": "O 78%, Se 22%", "motion": "stretches Se–O antisymmetrically"}, {"frequency_cm-1": 957, "symmetry": "Ag", "relative_intensity": null, "raman_active": true, "kinetic_energy": "O 77%, Se 23%", "motion": "stretches Se–O antisymmetrically"}, {"frequency_cm-1": 972, "symmetry": "Ag", "relative_intensity": null, "raman_active": true, "kinetic_energy": "O 76%, Se 24%", "motion": "stretches Se–O antisymmetrically"}, {"frequency_cm-1": 973, "symmetry": "Au", "relative_intensity": 39, "raman_active": false, "kinetic_energy": "O 77%, Se 23%", "motion": "stretches Se–O antisymmetrically"}]}, "ground_state": {"method": "r²SCAN", "program": "dft", "energy_above_hull_meV_per_atom": 0, "magnetic_order": "none"}, "notes_on_the_results": {"notes": ["The Born charges, as means over directions and each element's atoms, are 1.20 for Na, 3.19 for Se and −1.25 for O. A line's dipole needn't follow from the mean Born charges, since their principal values run from 2.71 to 4.01 for Se and from −3.07 to −0.79 for O.", "The remaining notes are on the crystal's structure and ground state.", "Learned potentials relaxed some other structures of this formula and put them higher, and DFT didn't calculate them, so one may still be lower."]}, "run_times": {"this_property": ["r²SCAN DFPT Γ-point phonons, permittivity and Born charges with their ground state (22 atoms, 36 k-points, further k-points of its own for the field's response): 51 s on 16 vCPUs (AMD EPYC)."]}}